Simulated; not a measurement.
{"formula": "KMn2O(HPO4)(PO4)", "space_group": "P2_1/m", "property": "effective masses", "method": {"name": "r²SCAN+U without spin–orbit coupling or phonons, as the bare bands' conductivity masses, averaged over each edge's carriers at 300 K", "program": "The DFT code and BoltzTraP2 26.3.1", "known_error": "We have no test on magnets, whose masses depend strongly on the functional and the U."}, "notes": ["A carrier's mass is the harmonic mean over directions.", "The distance to the next band is the least at one k-point, among the states within 0.1 eV of the edge.", "A density-of-states mass is that of one band with both spins which would hold as many carriers.", "The moments are held in their order, which a real crystal may have lost at 300 K. Another order, even of nearly the same energy, can halve or double a heavy mass.", "These masses can depend strongly on the U, and with the same U two codes differed by a quarter in one of our tests. Real carriers in such a crystal may hop as small polarons, which are left out.", "Coordinates of k are in the reciprocal axes of the conventional cell.", "The remaining notes are on the crystal's structure and ground state.", "In our tests on oxides, the gap in r²SCAN with a U missed measured ones by 0.5 eV on average, and was about as often too wide as too narrow.", "r²SCAN+U can choose the wrong magnetic order, or give one to a crystal that really has none."], "caution": "Some of these results are doubtful; see the notes after them.", "structure": {"cell": {"a": 6.253, "b": 6.911, "c": 8.85, "beta": 107.56}, "sites": [["K", "2e", 0.4472, 0.25, 0.8287], ["Mn", "2a", 0, 0, 0], ["Mn", "2e", 0.9627, 0.25, 0.2871], ["H", "2e", 0.5799, 0.25, 0.4941], ["P", "2e", 0.3895, 0.25, 0.1904], ["P", "2e", 0.9324, 0.25, 0.6543], ["O", "2e", 0.0196, 0.25, 0.5114], ["O", "2e", 0.2877, 0.25, 0.3285], ["O", "2e", 0.6433, 0.25, 0.2629], ["O", "2e", 0.6672, 0.25, 0.6059], ["O", "2e", 0.9179, 0.25, 0.0624], ["O", "4f", 0.0165, 0.0709, 0.7566], ["O", "4f", 0.3153, 0.0685, 0.0852]], "relaxed_in": "r²SCAN+U (U = 1.7 eV on Mn)", "starting_structure": "a measured one from the Crystallography Open Database"}, "values": {"electron_mass_mₑ": 1.9, "electron_masses_by_direction_mₑ": {"at 2° from a": 1.4, "along b": 1.5, "at 2° from the normal to the ab plane": 5.7}, "electron_density_of_states_mass_mₑ": 1.3, "effective_density_of_conduction_states_at_300_K_per_cm3": 3.8e+19, "conduction_bottom_at": "Γ", "distance_to_the_next_conduction_band_of_its_spin_eV": 0.29, "distance_to_the_conduction_bottom_of_the_other_spin_eV": 2.43, "hole_mass_mₑ": 2.6, "hole_masses_by_direction_mₑ": {"along b": 1.3, "at 16° from c": 4.0, "at 16° from the normal to the bc plane": 6.9}, "hole_density_of_states_mass_mₑ": 3.3, "effective_density_of_valence_states_at_300_K_per_cm3": 1.5e+20, "valence_top_at": "zone-boundary point k = (0.5, 0.5, −0.5)", "distance_to_the_next_valence_band_of_its_spin_eV": 0.0, "distance_to_the_valence_top_of_the_other_spin_eV": 1.07}, "ground_state": {"method": "r²SCAN+U", "program": "dft", "energy_above_hull_meV_per_atom": 0, "magnetic_order": "ferromagnetic"}, "notes_on_the_results": {"notes": ["Two bands of one spin meet at the valence top.", "The gap of these bands, 0.84 eV, is well under HSE06's, 2.36, but HSE06 can overstate the gaps of such compounds, so either may be the nearer."]}, "run_times": {"this_property": ["r²SCAN+U single point with band energies, 6 runs (30 atoms, 120 k-points, spin-polarised): from 21 s (bands at 1 k-point) to 1.7 min (bands at 292 k-points) on 16 vCPUs (AMD EPYC), summing to 6.6 min.", "BoltzTraP2, band interpolation and Boltzmann transport (30 atoms, 4 bands, 553 irreducible k-points): 4 s on 4 vCPUs (AMD EPYC).", "Together these used 1.8 vCPU-hours."]}}